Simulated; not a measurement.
{"formula": "Zr3N4", "space_group": "I-43d", "property": "phonon spectrum", "method": {"name": "harmonic phonons by finite displacements in r²SCAN", "program": "The DFT code for the forces and phonopy 4.13 for the interpolation, with our own scripts for the force constants and sums", "known_error": "In our tests of r²SCAN on insulators without moments, the highest optical frequency at Γ, without any longitudinal shift, was typically 1.3% from the measured one (91 crystals) and the entropy at 298 K 1.2% (62), with nine in ten within about 6 and 4%, but one soft polar mode was 30% too low."}, "notes": ["The force constants are from frozen waves at 3 distinct wavevectors, on a superlattice that is at least 11 Å across.", "The LO–TO splitting is from Born charges and ε∞ found by perturbation theory with r²SCAN.", "The sums over the modes are given whether or not the crystal survives to each temperature, and leave out anharmonicity and thermal expansion.", "An instability between the calculated wavevectors could be missed, as could a weak one to a uniform strain.", "The Debye temperature is that of a Debye spectrum with the same mean frequency, and can lie far from the usual one, which rests on the sound waves.", "The dispersion's lines are in the reciprocal axes of the conventional cell, and run from Γ up to the wave that doubles the primitive cell. A point with * is interpolated, which is least sure for the lowest branches, and can make a real mode imaginary. At ζ = 0 the longitudinal modes have their shift for that direction.", "The remaining notes are on the crystal's structure and ground state.", "The measured crystal that matches it was made under high pressure, and may be only metastable at normal pressure.", "A real form can lie above another if it is made at high pressure or temperature. DFT can also misrank two forms, as r²SCAN puts rutile above anatase, and hcp Co above bcc."], "caution": "The crystal's structure or ground state is in some doubt; see the notes after the results.", "structure": {"cell": {"a": 6.776}, "sites": [["Zr", "12a", 0.375, 0, 0.25], ["N", "16c", 0.0647, 0.0647, 0.0647]], "relaxed_in": "r²SCAN", "starting_structure": "a measured one from the Crystallography Open Database"}, "values": {"has_imaginary_modes": false, "highest_frequency_cm-1": 688, "optical_frequencies_at_gamma_cm-1": [127, 127, 127, 144, 144, 188, 188, 188, 246, 257, 257, 257, 292, 302, 302, 302, 344, 344, 344, 394, 394, 394, 398, 398, 398, 478, 478, 478, 494, 494, 494, 572, 591, 591, 654, 654, 654, 676, 676], "frequencies_at_zone_boundary_cm-1": {"N": [90, 90, 125, 125, 145, 145, 176, 176, 208, 208, 213, 213, 240, 240, 269, 269, 287, 287, 346, 346, 378, 378, 411, 411, 436, 436, 443, 443, 464, 464, 530, 530, 557, 557, 567, 567, 623, 623, 645, 645, 669, 669], "H": [148, 148, 148, 148, 148, 148, 164, 164, 164, 164, 263, 263, 268, 268, 268, 268, 268, 268, 360, 360, 360, 360, 393, 393, 431, 431, 431, 431, 431, 431, 548, 548, 548, 548, 548, 548, 655, 655, 655, 655, 655, 655]}, "dispersion_cm-1": {"(ζ, 0, 0)": {"ζ = 0": [0, 0, 0, 127, 127, 127, 144, 144, 188, 188, 188, 246, 257, 257, 292, 294, 302, 302, 302, 344, 344, 368, 394, 394, 398, 398, 398, 478, 478, 478, 494, 494, 494, 572, 591, 591, 635, 654, 654, 654, 676, 676], "ζ = 1/2*": [86, 86, 101, 118, 153, 153, 169, 193, 193, 195, 197, 238, 238, 249, 259, 291, 291, 298, 357, 357, 367, 373, 373, 398, 415, 415, 427, 460, 465, 465, 514, 528, 528, 557, 570, 588, 632, 637, 641, 641, 670, 685], "ζ = 1": [148, 148, 148, 148, 148, 148, 164, 164, 164, 164, 263, 263, 268, 268, 268, 268, 268, 268, 360, 360, 360, 360, 393, 393, 431, 431, 431, 431, 431, 431, 548, 548, 548, 548, 548, 548, 655, 655, 655, 655, 655, 655]}, "(ζ, ζ, 0)": {"ζ = 0": [0, 0, 0, 127, 127, 127, 144, 144, 188, 188, 188, 246, 257, 257, 292, 294, 302, 302, 302, 344, 344, 368, 394, 394, 398, 398, 398, 478, 478, 478, 494, 494, 494, 572, 591, 591, 635, 654, 654, 654, 676, 676], "ζ = 1/4*": [60, 64, 110, 117, 131, 140, 153, 154, 188, 197, 212, 231, 246, 251, 278, 285, 288, 298, 332, 351, 355, 382, 383, 397, 415, 423, 428, 466, 472, 473, 508, 510, 512, 563, 586, 589, 628, 639, 641, 646, 675, 682], "ζ = 1/2": [90, 90, 125, 125, 145, 145, 176, 176, 208, 208, 213, 213, 240, 240, 269, 269, 287, 287, 346, 346, 378, 378, 411, 411, 436, 436, 443, 443, 464, 464, 530, 530, 557, 557, 567, 567, 623, 623, 645, 645, 669, 669]}, "(ζ, ζ, ζ)": {"ζ = 0": [0, 0, 0, 127, 127, 127, 144, 144, 188, 188, 188, 246, 257, 257, 292, 294, 302, 302, 302, 344, 344, 368, 394, 394, 398, 398, 398, 478, 478, 478, 494, 494, 494, 572, 591, 591, 635, 654, 654, 654, 676, 676], "ζ = 1/2*": [129, 129, 129, 129, 129, 129, 151, 151, 224, 224, 224, 224, 230, 230, 280, 280, 280, 280, 370, 370, 370, 370, 413, 413, 425, 425, 455, 455, 455, 455, 553, 553, 553, 553, 592, 592, 598, 598, 651, 651, 651, 651], "ζ = 1": [148, 148, 148, 148, 148, 148, 164, 164, 164, 164, 263, 263, 268, 268, 268, 268, 268, 268, 360, 360, 360, 360, 393, 393, 431, 431, 431, 431, 431, 431, 548, 548, 548, 548, 548, 548, 655, 655, 655, 655, 655, 655]}}, "density_of_states": {"bin_width_cm-1": 40, "percent_of_modes": [0, 1, 5, 8, 7, 9, 7, 6, 4, 8, 9, 7, 2, 8, 5, 5, 9, 1]}, "mean_frequency_cm-1": 372, "mean_frequency_by_element_cm-1": {"Zr": 212, "N": 491}, "debye_temperature_of_the_mean_frequency_K": 713, "widest_gap_cm-1": 16, "branch_groups": [{"branches": 30, "range_cm-1": [0, 478], "kinetic_energy_percent": {"Zr": 59, "N": 41}}, {"branches": 12, "range_cm-1": [494, 688], "kinetic_energy_percent": {"N": 97}}], "zero_point_energy_meV_per_atom": 69.1, "vibrational_free_energy_meV_per_atom": {"50 K": 69, "100 K": 68, "200 K": 60, "298 K": 46, "600 K": -34, "1000 K": -195}, "vibrational_entropy_J_per_K_mol_atoms": {"50 K": 0.8, "100 K": 3.6, "200 K": 10.8, "298 K": 17.5, "600 K": 32.4, "1000 K": 44.5}, "isochoric_heat_capacity_J_per_K_mol_atoms": {"50 K": 2.0, "100 K": 6.7, "200 K": 14.5, "298 K": 18.8, "600 K": 23.1, "1000 K": 24.2}, "isochoric_specific_heat_at_298_K_J_per_g_K": 0.399, "mean_on_site_force_constant_N_per_m": {"Zr": 290, "N": 212}, "rms_displacement_along_one_axis_at_298_K_Å": {"Zr": 0.059, "N": 0.066}, "rms_displacement_along_one_axis_at_0_K_Å": {"Zr": 0.033, "N": 0.052}}, "ground_state": {"method": "r²SCAN", "program": "dft", "energy_above_hull_meV_per_atom": 61, "magnetic_order": "none"}, "notes_on_the_results": {"notes": ["The optical frequencies at Γ are without the shift of the longitudinal modes, which takes none above the highest.", "The zone's boundary is listed only where a wave doubles the cell. The softest mode there has 95% of its kinetic energy on Zr, and moves the atoms mostly across the wavevector. Zr moves furthest.", "The remaining notes are on the crystal's structure and ground state.", "The crystal lies 61 meV per atom above another structure of this formula, one from the Materials Project in space group Pnma.", "At its size, the gap in r²SCAN is typically 20 to 40% too narrow, by our tests, and can be under half the real one."]}, "run_times": {"this_property": ["r²SCAN single point (14 atoms, 6×6×6 k-mesh): 12 s on 4 vCPUs (AMD EPYC).", "r²SCAN single point, 17 runs: from 9 s (14 atoms, 6×6×6 k-mesh) to 31 s (28 atoms, 108 k-points) on 16 vCPUs (AMD EPYC), summing to 6.2 min.", "r²SCAN DFPT permittivity and Born charges with their ground state (14 atoms, 6×6×6 k-mesh, further k-points of its own for the field's response): 17 s on 16 vCPUs (AMD EPYC).", "phonopy, phonon spectrum and thermal properties from given force constants (14 atoms): 2 s on 4 vCPUs (AMD EPYC).", "phonopy, phonon density of states from given force constants (14 atoms): 2 s on 4 vCPUs (AMD EPYC).", "phonopy, phonon dispersion from given force constants (14 atoms): 2 s on 4 vCPUs (AMD EPYC).", "Together these used 1.7 vCPU-hours."]}}